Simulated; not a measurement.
{"formula": "V5CAs3", "space_group": "P6_3/mcm", "property": "relaxed structure and formation energy", "method": {"name": "r²SCAN", "program": "dft", "known_error": "On magnetic metals in our tests, it missed measured formation enthalpies by 0.08 eV per atom and volumes by 2% on average. Its competing phases and elements may have used any of our builds. Put on one zero, their energies agreed within 0.13 meV per atom in nine of ten, but about one magnetic run in fifty ended in another state."}, "notes": ["A learned potential took the relaxation's first steps, and DFT finished it. No distortion of lower symmetry was looked for, except any that an order of spins or orbitals brings, so the crystal may be unstable against one.", "The hull is built from a list of measured and predicted phases of these elements, in the same method. Most of those were relaxed by a learned potential and then loosely by DFT, which in a few left the potential's cell as it was.", "In our tests the cohesive energies of 22 transition metals missed by 0.4 eV per atom on average, and a compound carries its elements' errors in proportion.", "The states at the Fermi level are averaged over about 0.1 eV.", "A label such as V1 counts that element's sites, in the structure's order.", "Our list of phases has no other structure of this formula, so none was compared.", "r²SCAN can give a metal moments that are too large, or that the real one lacks, and can choose the wrong order."], "structure": {"cell": {"a": 7.119, "c": 5.237}, "sites": [["V", "4d", "1/3", "2/3", 0], ["V", "6g", 0.2235, 0, 0.25], ["C", "2b", 0, 0, 0], ["As", "6g", 0.5975, 0, 0.25]], "relaxed_in": "r²SCAN", "before_relaxation": {"source": "a calculated one from the Materials Project", "space_group": "P6_3/mcm", "cell": {"a": 7.146, "c": 5.245}, "sites": [["V", "4d", "1/3", "2/3", 0], ["V", "6g", 0.2227, 0, 0.25], ["C", "2b", 0, 0, 0], ["As", "6g", 0.5978, 0, 0.25]]}}, "values": {"formation_energy_eV_per_atom": -0.507, "energy_above_hull_meV_per_atom": 134, "cohesive_energy_eV_per_atom": 4.91, "band_gap_eV": 0.0, "states_at_fermi_level_per_eV_per_atom": 0.59, "unenhanced_sommerfeld_coefficient_mJ_per_K2_per_mol_of_atoms": 1.39, "density_g_per_cm3": 7.1, "volume_Å3_per_atom": 12.77, "magnetic_order": "antiferromagnetic", "kind_of_order_is_decided_in_this_method": true, "net_moment_μB_per_formula_unit": 0.0, "dimensions_of_bonding": 3, "is_polar": false, "nearest_neighbours_Å": {"V–C": 2.06, "V–As": 2.49}, "neighbours": {"V1": "6 As at 2.53 Å and 8 V (2 at 2.62 and 6 at 3.13 Å)", "V2": "2 C at 2.06 Å (79° apart), 5 As (2 at 2.49, 1 at 2.66 and 2 at 2.91 Å) and 10 V (2 at 2.76, 4 at 3.06 and 4 at 3.13 Å) [distorted VC₂As₅ pentagonal bipyramid]", "C": "6 V at 2.06 Å", "As": "9 V at 2.49 to 2.91 Å and 2 As at 2.96 Å"}, "lowest_mixture_of_other_formulas": [{"formula": "V4As3", "space_group": "C2/m", "share_of_atoms": 0.622, "formation_energy_eV_per_atom": -0.629, "structure_is_from": "the Materials Project"}, {"formula": "V6C5", "space_group": "P3_112", "share_of_atoms": 0.244, "formation_energy_eV_per_atom": -0.662, "structure_is_from": "the Materials Project"}, {"formula": "VAs", "space_group": "Cmcm", "share_of_atoms": 0.133, "formation_energy_eV_per_atom": -0.658, "structure_is_from": "the Materials Project"}], "energy_above_that_mixture_meV_per_atom": 134}, "notes_on_the_results": {"notes": ["Through its 6 As, V1 shares faces with 8 V, edges with 3 V, and corners with 18 V (V–As–V 126 to 148°). Through its 2 C and 5 As, V2 shares faces with 10 V, edges with 2 V, and corners with 16 V.", "The formation energy is relative to bcc V, graphite and black As (not its usual form).", "The relaxed crystal is itself among the listed phases, one from the Materials Project, and the Materials Project or the COD lists a sample in its space group."]}, "run_times": {"relaxation_and_ground_state": ["r²SCAN single point, 17 runs (18 atoms): from 16 s (80 k-points, spin-polarised) to 3.5 min (288 k-points, spin-polarised, light settings) on 4 vCPUs, summing to 24 min.", "r²SCAN single point, 10 runs (18 atoms, 288 k-points, spin-polarised, light settings): 7 to 71 s each on 16 vCPUs, summing to 5.1 min.", "r²SCAN single point, 2 runs (18 atoms, 288 k-points, spin-polarised, light settings): 5 to 6 s each on one H100 GPU.", "r²SCAN relaxation, 4 runs (18 atoms, 189 k-points, spin-polarised): from 43 s (5 steps) to 4.1 min (6 steps) on 4 vCPUs, summing to 8.7 min.", "r²SCAN single point, 13 runs (18 atoms, 288 k-points, spin-polarised, light settings): 75 s to 6.6 min each on 16 vCPUs, summing to 43 min.", "r²SCAN single point, 8 runs (18 atoms, 288 k-points, spin-polarised, light settings): 16 s to 2.1 min each on one H100 GPU, summing to 7.7 min.", "r²SCAN single point, 7 runs (18 atoms, 288 k-points, spin-polarised, light settings): 4.0 to 41 min each on 4 vCPUs, summing to 2.6 h.", "r²SCAN single point with band energies (18 atoms, 480 k-points, bands at 142 k-points, spin-polarised): 4.5 min on 4 vCPUs (Intel Xeon 6975P-C).", "Together these used 25 vCPU-hours and 7.9 min of an H100."]}}